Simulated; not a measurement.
{"formula": "CaVO3", "space_group": "Pnma", "property": "Bader charges", "method": {"name": "r²SCAN+U (U = 1 eV on V), with Bader's analysis of the density", "program": "our DFT code", "known_error": "In our tests on over 100 crystals, our DFT code's and VASP's mean charges of an element differed by 0.01 e in the median, and by about 0.3 e at most, in perchlorates, where our DFT code's match a calculation with all the electrons."}, "notes": ["A Bader charge is not an oxidation state: in a salt it's usually smaller, and in an alloy it also counts how the atoms share the space.", "Our own script averages the atoms' charges, and gives any maximum of the density on a bond between two like atoms of a non-metal or metalloid to those atoms.", "The remaining notes are on the crystal's structure and ground state.", "r²SCAN+U can choose the wrong magnetic order, or give one to a crystal that really has none.", "A U can give moments to a compound with one d electron that really has none, as it does the metal SrVO₃, and VO₂, whose ions really pair."], "values": {"mean_charges_e": {"Ca": 1.61, "V": 2.21, "O": -1.27}, "mean_basin_volumes_Å3": {"Ca": 11.1, "V": 6.7, "O": 12.0}}, "structure": {"cell": {"a": 5.304, "b": 7.666, "c": 5.296}, "sites": [["Ca", "4c", 0.036, 0.25, 0.4959], ["V", "4a", 0, 0, 0], ["O", "4c", 0.4849, 0.25, 0.5682], ["O", "8d", 0.2188, 0.5347, 0.7016]], "relaxed_in": "r²SCAN+U (U = 1 eV on V)", "starting_structure": "a calculated one from the Materials Project"}, "ground_state": {"method": "r²SCAN+U", "program": "our DFT code", "energy_above_hull_meV_per_atom": 0, "magnetic_order": "antiferromagnetic"}, "run_times": {"this_property": ["Our DFT code, r²SCAN+U single point with Bader charges (20 atoms, 200 k-points, spin-polarised): 45 s on 16 vCPUs (Intel Xeon)."]}}